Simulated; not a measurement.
{"formula": "Li7Cu2N3", "space_group": "R-3m", "property": "orbital make-up of the electronic states", "method": {"name": "r²SCAN, with Löwdin's projections of the states", "program": "our DFT code", "known_error": "In our tests on 61 crystals, our DFT code and VASP agreed within 0.05 eV on a centre and 1 point on a share nine times in ten, but another choice of orbitals often changes a share by 10 to 60% of itself, and typically moves a centre by 0.1 eV, or by 0.3 for an early metal's d and 0.7 for a metal's p."}, "notes": ["Our DFT code projects the states on free atoms' orbitals, made orthogonal by Löwdin's method, and our own script averages over energy, so counts and shares are approximate.", "A shell's centre is the mean energy of the middle 80% of its filled states, over all its element's atoms, and its marks are the means around their 10% and 90% points. Its count includes its share of the bonds, so a formally empty shell has one too.", "What a shell has below the lowest energy that is counted, as in the 2s bands of N, O and F, is left out, so its count can be short.", "Energies are from the valence-band top, and states are counted down to −12 eV. A shell may have gaps between its marks, so its centre is a mean and needn't be a level. Weight in a distant band can pull a mark far out, and the centre too.", "The shares of the highest filled and the lowest empty state are means over any states that are degenerate with them. Those within 0.3 eV can differ, since a flatter band nearby can outweigh that state."], "caution": "Some of these results are doubtful; see the notes after them.", "values": {"filled_shells": {"Cu 3d": {"electrons_per_atom": 9.5, "centre_eV": -2.59, "lower_mark_eV": -4.1, "upper_mark_eV": -1.0}, "N 2p": {"electrons_per_atom": 4.8, "centre_eV": -2.7, "lower_mark_eV": -4.7, "upper_mark_eV": -0.7}}, "shares_within_0.3_eV_of_the_valence_band_top_percent": {"N 2p": 59, "Cu 3d": 36, "the rest": 6}, "shares_within_0.3_eV_of_the_conduction_band_bottom_percent": {"N 2p": 5, "Cu 3d": 2, "the rest": 92}, "shares_of_the_highest_filled_state_percent": {"N 2p": 65, "Cu 3d": 32, "the rest": 3}, "shares_of_the_lowest_empty_state_percent": {"N 2p": 1, "the rest": 99}}, "structure": {"cell": {"a": 6.331, "c": 11.074}, "sites": [["Li", "3a", 0, 0, 0], ["Li", "18g", 0.334, 0, 0.5], ["Cu", "6c", 0, 0, 0.3335], ["N", "3b", 0, 0, 0.5], ["N", "6c", 0, 0, 0.1676]], "relaxed_in": "r²SCAN", "starting_structure": "a calculated one from the Materials Project"}, "ground_state": {"method": "r²SCAN", "program": "our DFT code", "energy_above_hull_meV_per_atom": 11, "magnetic_order": "none"}, "notes_on_the_results": {"notes": ["The rest of the states lies in shells that aren't named, such as most elements' outer s, or in no orbital, as between the atoms. At the conduction-band bottom it is so large that the named shells are a poor description. Most metals' empty p shells aren't projected on, so their neighbours' counts and shares take in part of that weight.", "The remaining notes are on the crystal's structure and ground state.", "In r²SCAN, a gap as narrow as this crystal's is often half the real one, or less."]}, "run_times": {"this_property": ["Our DFT code, r²SCAN single point with density of states (12 atoms, 6×6×6 k-mesh, 11×11×11 k-mesh for the density of states): 11 s on 16 vCPUs (Intel Xeon)."]}}